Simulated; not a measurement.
{"formula": "LiB2AsO6", "space_group": "R-3", "property": "relaxed structure and formation energy", "method": {"name": "r²SCAN", "program": "dft", "known_error": "On oxides and halides in our tests, it missed measured formation enthalpies by 0.07 eV per atom and volumes by 1% on average. Its competing phases and elements may have used any of our builds. Put on one zero, their energies agreed within 0.13 meV per atom in nine of ten, but about one magnetic run in fifty ended in another state."}, "notes": ["A learned potential took the relaxation's first steps, and DFT finished it. No distortion of lower symmetry was looked for, except any that an order of spins or orbitals brings, so the crystal may be unstable against one.", "The hull is built from a list of measured and predicted phases of these elements, in the same method. Most of those were relaxed by a learned potential and then loosely by DFT, which in a few left the potential's cell as it was.", "Our list of phases has no other structure of this formula, so none was compared.", "The gap in r²SCAN is typically 20 to 30% too narrow, by our tests."], "structure": {"cell": {"a": 4.548, "c": 14.531}, "sites": [["Li", "3a", 0, 0, 0], ["B", "6c", 0, 0, 0.2376], ["As", "3b", 0, 0, 0.5], ["O", "18f", 0.0152, 0.383, 0.9071]], "relaxed_in": "r²SCAN", "before_relaxation": {"source": "a calculated one from the Alexandria database", "space_group": "R-3", "cell": {"a": 4.61, "c": 14.86}, "sites": [["Li", "3a", 0, 0, 0], ["B", "6c", 0, 0, 0.2365], ["As", "3b", 0, 0, 0.5], ["O", "18f", 0.0174, 0.3846, 0.9067]]}}, "values": {"formation_energy_eV_per_atom": -2.096, "energy_above_hull_meV_per_atom": 46, "cohesive_energy_eV_per_atom": 5.48, "band_gap_eV": 4.48, "gap_is_direct": false, "least_direct_gap_eV": 4.69, "density_g_per_cm3": 3.82, "volume_Å3_per_atom": 8.68, "magnetic_order": "none", "dimensions_of_bonding": 3, "is_polar": false, "nearest_neighbours_Å": {"B–O": 1.38, "As–O": 1.83, "Li–O": 2.18}, "neighbours": {"Li": "6 O at 2.18 Å [LiO₆ octahedron, angles 86 to 94°]", "B": "3 O at 1.38 Å", "As": "6 O at 1.83 Å [AsO₆ octahedron]", "O": "1 B at 1.38 Å, 1 As at 1.83 Å (B–O–As 122°) and 1 Li at 2.18 Å"}, "lowest_mixture_of_other_formulas": [{"formula": "BAsO4", "space_group": "I-4", "share_of_atoms": 0.5, "formation_energy_eV_per_atom": -1.825, "structure_is_from": "the Materials Project"}, {"formula": "Li3B7O12", "space_group": "P-1", "share_of_atoms": 0.367, "formation_energy_eV_per_atom": -2.594, "structure_is_from": "the Materials Project"}, {"formula": "Li3AsO4", "space_group": "Pmn2_1", "share_of_atoms": 0.133, "formation_energy_eV_per_atom": -2.087, "structure_is_from": "the Materials Project"}], "energy_above_that_mixture_meV_per_atom": 46}, "notes_on_the_results": {"notes": ["Through its 6 O, Li shares corners with 6 B and 6 As. Through its 3 O, B shares corners with 3 Li and 3 As. Through its 6 O, As shares corners with 6 Li and 6 B.", "The formation energy is relative to bcc Li, α-rhombohedral B, black As (not its usual form) and O₂ molecules.", "No moments survive from a start with parallel spins.", "The band gap is indirect, from Γ to the zone-boundary point k = (0, 0, 1.5). The least direct gap lies at a point near k = (0.03, 0, 1.03). Here k is in the reciprocal axes of the conventional cell."]}, "run_times": {"relaxation_and_ground_state": ["The learned potential PET-MAD, first guess at the structure, which DFT may not use (10 atoms): 12 s on 4 vCPUs (AMD EPYC).", "r²SCAN single point, 2 runs (10 atoms): 6 s (100 k-points, spin-polarised) and 17 s (448 k-points) on 4 vCPUs (Intel Xeon).", "r²SCAN relaxation (10 atoms, 100 k-points, 6 steps): 9 s on 4 vCPUs (Intel Xeon).", "r²SCAN single point with band energies, 3 runs (10 atoms, 100 k-points): from 6 s (bands at 33 k-points) to 11 s (bands at 139 k-points) on 4 vCPUs (Intel Xeon), summing to 25 s.", "Together these used 4.6 vCPU-minutes."]}}